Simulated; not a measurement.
{"formula": "Ba2Sn3O8", "space_group": "C2/m", "property": "point defect", "of": {"defect": "interstitial O"}, "method": {"name": "HSE06 supercell at one k-point, with the atoms held where r²SCAN left them after a search in PBEsol, and corrected for its size", "program": "VASP 6.6.1, with our DFT code for the band gap and the permittivities, and pydefect 0.10.1 for the correction", "known_error": "This sort of defect wasn't checked systematically, but donors' levels deeper than 0.1 eV were 0.3 eV from measured ones on average, and anion vacancies' 0.5 eV."}, "notes": ["Charges from +2 to −2 were calculated, in a supercell of 65 atoms whose images lie 10.2 Å apart. There, at one mean-value k-point, away from Γ, VASP relaxed 17 defect structures with PBEsol, and then, with r²SCAN, the best at each charge that the defect held. A relaxation stops, often at its first step in the second functional, once it is predicted to gain under 4 meV more in the first or 8 meV in the second, and that gain is counted. One that runs out of steps may have up to 50 meV left. The size correction (after Kumagai and Oba) uses a static permittivity of 9.3 to 10.4 by axis.", "Each charge's spin was chosen at a k-point that splits degenerate levels, and in PBEsol unless another came close there, so a higher one may be the true one. Only its likeliest places were calculated, so a lower one may have been missed. Only the nearest neighbours are listed, so longer bonds may be left out.", "The remaining notes are on the crystal's structure and ground state.", "The gap in r²SCAN is typically 20 to 30% too narrow, by our tests."], "caution": "Some of these results are doubtful; see the notes after them.", "structure": {"cell": {"a": 12.628, "b": 6.49, "c": 5.475, "beta": 110.01}, "sites": [["Ba", "4i", 0.2822, 0, 0.832], ["Sn", "2a", 0, 0, 0], ["Sn", "4h", 0, 0.2594, 0.5], ["O", "4i", 0.0914, 0, 0.4031], ["O", "4i", 0.3966, 0, 0.5215], ["O", "8j", 0.0929, 0.2169, 0.8853]], "relaxed_in": "r²SCAN", "starting_structure": "a calculated one, made by putting other elements into a structure from the Materials Project or the Crystallography Open Database and relaxing it with the learned potential PET-OMat"}, "values": {"host_band_gap_eV": 3.87, "stable_charges": [1, 0, -2], "transition_levels": [{"charges": "+1/0", "above_valence_band_eV": 1.05, "below_conduction_band_eV": 2.81}, {"charges": "0/-2", "above_valence_band_eV": 3.43, "below_conduction_band_eV": 0.44}]}, "ground_state": {"method": "r²SCAN", "program": "our DFT code", "energy_above_hull_meV_per_atom": 46, "magnetic_order": "none"}, "notes_on_the_results": {"notes": ["VASP then ran HSE06 on five of the defect's structures and on the perfect cell, with the atoms held. Those are the states that were stable in r²SCAN or might become so, and the hybrid hasn't tested any other charge. The valence-band top is the perfect cell's highest level, moved by r²SCAN's step from its k-point to the true top, and the gap of 3.9 eV is HSE06's by our DFT code. These values leave out spin–orbit coupling, which hardly changes the ground state's gap.", "As the Fermi level rises through the gap, the defect's charge goes from +1 to 0, then −2. (+1/0) lies 1.05 eV above the valence-band top and 2.81 eV below the conduction-band bottom. (0/−2) lies 3.43 eV above the valence-band top and 0.44 eV below the conduction-band bottom. It takes more than one electron at once (negative U), and there the charge −1 lies 0.56 eV higher.", "Counting from the valence-band top, the study from r²SCAN's energies, in the same gap, has (+1/0) at 1.10 eV; (0/−2) at 3.29 eV.", "At a charge of −2, it has 2 Sn at 2.09 Å, 1 O at 2.45 Å and 2 Ba at 2.56 to 2.70 Å, and one O atom has moved 0.8 Å away from it. At a charge of 0, it has 1 O at 1.49 Å. At a charge of +1, with one unpaired electron and 87% of the atoms' spin on two O, it has 1 O at 1.40 Å.", "At a charge of +1, HSE06 leaves a force of 2.6 eV/Å, net of any in the perfect cell, on an atom, so that state might gain up to some tenths of an eV by relaxing.", "HSE06 often makes so wide a gap too narrow, by a few tenths of an eV or, in the widest, by over 2 eV, so levels may lie further from one edge or both than is given, and one just inside the true gap may be missed."]}, "run_times": {"this_property": ["Our DFT code, r²SCAN single point (13 atoms, 48 k-points): 6 s on 4 vCPUs (AMD EPYC 9R45).", "Our DFT code, HSE06 single point with band energies (13 atoms, 48 k-points, bands at 3 k-points): 82 s on 16 vCPUs (AMD EPYC).", "Our DFT code, r²SCAN single point with band energies (13 atoms, 100 k-points, bands at 4 k-points): 16 s on 4 vCPUs (AMD EPYC).", "Our DFT code, r²SCAN DFPT Γ-point phonons, permittivity and Born charges with their ground state (13 atoms, 48 k-points, further k-points of its own for the field's response): 29 s on 16 vCPUs (AMD EPYC).", "pydefect, finite-size charge corrections, 20 runs: 2 to 3 s each on 4 vCPUs (AMD EPYC), summing to 43 s.", "Its runs, timed or not, include those on the perfect crystal, and the semilocal search for the defect's structures."]}}